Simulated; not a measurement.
{"fragment": "SiH4", "formula": "SiH4", "covered_by": "C6H6*, 3 in the cell, or 1.7 a nm²", "abbreviations": {"C6H6": "benzene, C6H6"}, "face": "C54-TiSi₂(111)", "about": "Part of a network of reactions for the thermal atomic layer deposition of TiSi2 on itself. The slab was cut from the crystal at rev-vdW-DF2's lattice (a = 4.805, b = 8.267, c = 8.541 Å), and is 6.9 Å thick, with its lowest 42% of atoms held and Si outermost. In rev-vdW-DF2 it had the lowest surface energy of 26 endings of 9 low-index faces that aren't polar, each in its smallest cell, at chemical potentials midway between those of the film's equilibria with its two neighbouring solids. In rev-vdW-DF2's tests of this slab with Cl, CO and an adatom, a finer k-mesh than the energies' moved an energy of adsorption by up to 0.01 eV (1.1%), a wider cell (where the site was the same) by 0.006 eV (0.5%), and more held layers by 0.04 eV (3.5%), where the percentages are of those energies' mean size. The film is taken to be this form of the crystal, though it may grow in another, or be amorphous.", "method": "Plane-wave PAW DFT in our DFT code. rev-vdW-DF2 made the structures and vibrations, from starts that learned potentials proposed, and r²SCAN+rVV10, optB88-vdW and RPBE are single points on those structures. optB88-vdW is close kin to rev-vdW-DF2, so their agreement shows little. RPBE has no dispersion, so it binds large fragments too weakly, to the slab and to each other. A star marks what is adsorbed. Energies are electronic, with no zero-point energy unless they say so. PET-MAD ran with D3 dispersion. The slab is Ti32Si64, with its lowest 40 atoms held, in a cell of 1.82 nm² by 25 Å, with a dipole correction. Its k-mesh is 2×2 shifted for structures and 2×2 shifted for energies, which are extrapolated from a Gaussian smearing of 0.2 eV. Each energy had a search for lower electronic states. rev-vdW-DF2's also tested for a magnet, and the other methods have spin only where it found one. In a bond or a structure the slab's atoms are marked (s) and the layer's (l), and z is from the slab's highest atom under the layer alone. Atoms count as bonded within 1.22 times the sum of their covalent radii plus 0.1 Å, and hollows of different stacking aren't told apart. Wavenumbers are with the slab held still, so by the reduced mass the stretch of a bond to one of its atoms is too low, by up to about half where that atom is much the lighter. The layer is held still too, so the stretch of a heavy atom's bond to one of its light atoms can be several times too low. The layer's copies are spectators, and whatever the equation names is added to them. Every structure has that same count, which stay whole on the slab but are arranged anew, and its energy is taken against the layer alone, as its own search arranged it, which needn't be the lowest way. What is added can squeeze the spectators into the rest of a small cell, which can cost more than on a wide face at this coverage. Only a metal atom that is added, bare or in a complex, may bond to spectators, and not if one of its ligands is their like. Any other bond to one counts as another species, and so as another step. Whether such a layer would form, or last at a process's temperature, isn't tested here.", "the_layer_alone_in_rev-vdW-DF2": {"copies_by_their_bonds": {"no bond to the slab": 3}}, "known_errors": ["Against 9 binding energies of H, O and small molecules on Ru, Rh and Ir, derived from measurements, the mean absolute error was 0.33 eV (29% of the mean size) in rev-vdW-DF2, 0.49 (43%) in r²SCAN+rVV10, 0.33 (29%) in optB88-vdW and 0.29 (25%) in RPBE. In rev-vdW-DF2, all of them were too strong. RPBE's error is mostly that of NH₃ and two alkanes, which it binds too weakly or not at all. In rev-vdW-DF2, 7 differences between them of over 0.2 eV (0.61 on average) were 25% off, and 100% had the right sign. So rev-vdW-DF2 missed our pass mark (0.2 eV and 25%, with differences under 50% off and 85% right in sign). Trends between faces are barely tested. No measured case had a halogen, a precursor or a large ligand, or was on Mo or a compound.", "That check is of clean faces. Among spectators only two values were checked, water's binding among O on Ru and CO's barrier to burning among O on Rh (with 0.44 of a layer, against the measured 0.5), and the mean absolute error was 0.18 eV (20% of the mean size) in rev-vdW-DF2, 0.33 (37%) in r²SCAN+rVV10, 0.18 (21%) in optB88-vdW and 0.27 (30%) in RPBE. These are too few for a pass.", "A lower arrangement may exist. A fragment that is no step's reactant has seldom had such a start.", "Of 161 random states and tops on covered faces, a search twice as long from another seed found one lower by over 0.1 eV for 29 (18%), by 1.12 eV at most, and only a higher one for 25. It found one for 1 of the 2 that had none.", "In 14 random cases with no spin in the narrower cells, VASP's r²SCAN+rVV10 gave the saddles' heights over their two ends within 0.008 eV of this program's on average (1.0% of their mean size), and 0.04 eV at worst."], "search": "The learned potential PET-MAD relaxed 56 starts, and then 32 changes to the lowest. The starts brought the free molecule down onto the layer or into a hole in it, or took its poses from the clean face, so a lower form may lie behind a barrier. Another learned potential relaxed the lowest again. DFT relaxed 5 of the proposed structures.", "reaction": "SiH4(g) → SiH4*", "its_energy_eV": {"covered": {"rev-vdW-DF2": -0.25, "r²SCAN+rVV10": -0.2, "optB88-vdW": -0.33, "RPBE": 0.07, "range": "0.40 eV, 188% of their mean size (0.13 eV without RPBE)", "signs": "differ, but only by RPBE's"}}, "in_rev-vdW-DF2": {"bonded": "it lies clear of the slab", "bonds_to_the_slab_Å": "none, and the nearest contact is 3.29 Å", "own_bonds_Å": {"Si1–H2": 1.49, "Si1–H3": 1.49, "Si1–H4": 1.49, "Si1–H5": 1.49}, "bader_charge_e": -0.02, "bader_charges_e": {"Si1": 2.61, "H2": -0.66, "H3": -0.66, "H4": -0.66, "H5": -0.66}, "work_function_eV": {"the_layer_alone": 4.35, "with_it": 4.37}, "wavenumbers_cm-1": "35 49 64 102 108 152 869 877 879 936 943 2159 2165 2168 2171", "to_the_nearest_spectators_Å": ["H2–H(l) 2.64", "H4–H(l) 2.67", "Si1–H(l) 3.52"], "structure_Å": "Si1 0.00 0.00 3.44; H2 0.19 1.25 2.64; H3 0.06 0.33 4.89; H4 1.09 -0.96 3.10; H5 -1.32 -0.61 3.10; H(l) -0.99 3.55 3.22; H(l) 0.93 -3.60 2.74; H(l) 2.94 1.77 2.67"}, "notes": ["So that value says nothing of the layer's effect, and isn't given."], "doubts": ["Some of these results are doubtful; see the notes after them."], "notes_on_the_results": {"doubts": ["SiH4* has a pose 0.17 eV lower in rev-vdW-DF2 that counts as broken, though its Si–H distance is only 2.00 Å, so its energy depends on where a bond is taken to end.", "In rev-vdW-DF2 4 of 5 starts of SiH4* didn't stay as they were. The lowest of those became SiH3* + H*, 0.17 eV below the given state, which may be short-lived."]}, "run_times": ["a search for a fragment's layers with the learned potential PET-MAD (192 atoms): 5,663 s on 16 vCPUs (AMD EPYC).", "anneals by molecular dynamics, and relaxations with a learned potential, and not DFT (132 atoms): 143 s on one shared H100.", "relaxations with a learned potential, and not DFT, 2 runs (132 to 137 atoms): 3 s each on one shared H100.", "rev-vdW-DF2 relaxation of a slab in our DFT code, 9 runs (132 to 137 atoms): 192 to 464 s each on 16 vCPUs (AMD EPYC, Intel Xeon).", "rev-vdW-DF2 single point on a slab in our DFT code, with a search for lower electronic states, 3 runs (132 to 137 atoms): 32 to 721 s each on 16 vCPUs (AMD EPYC, Intel Xeon).", "a search for a fragment's poses with the learned potential PET-MAD (101 atoms): 196 s on 16 vCPUs (AMD EPYC).", "a search for a fragment's poses among spectators with the learned potential PET-MAD (137 atoms): 344 s on 16 vCPUs (Intel Xeon).", "r²SCAN+rVV10 single point on a slab in our DFT code, with a search for lower electronic states, 2 runs (132 to 137 atoms): 106 to 161 s each on 16 vCPUs (AMD EPYC).", "optB88-vdW single point on a slab in our DFT code, with a search for lower electronic states, 2 runs (132 to 137 atoms): 52 to 58 s each on 16 vCPUs (AMD EPYC).", "RPBE single point on a slab in our DFT code, with a search for lower electronic states, 2 runs (132 to 137 atoms): 33 to 50 s each on 16 vCPUs (AMD EPYC).", "rev-vdW-DF2 force constants of an adsorbate by finite differences in our DFT code (137 atoms): 469 s on 16 vCPUs (AMD EPYC)."]}